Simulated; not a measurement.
{"formula": "La2AuGa3", "space_group": "Fmmm", "property": "relaxed structure and formation energy", "method": {"name": "r²SCAN", "program": "our DFT code", "known_error": "On alloys and other crystals with few anions or none in our tests, it missed measured formation enthalpies by 0.05 eV per atom and volumes by 1.5% on average. Its competing phases and elements may have used any of our builds. Put on one zero, their energies agreed within 0.13 meV per atom in nine of ten, but about one magnetic run in fifty ended in another state."}, "notes": ["A learned potential took the relaxation's first steps, and DFT finished it. No distortion of lower symmetry was looked for, except any that an order of spins or orbitals brings, so the crystal may be unstable against one.", "The values with spin–orbit coupling rest on a further run, with no atom moved. All the others leave it out. In our tests on six compounds, our DFT code and VASP differed by 0.01 eV per atom on average in the coupling's effect on the formation energy.", "The hull is built from a list of measured and predicted phases of these elements, in the same method. Most of those were relaxed by a learned potential and then loosely by DFT, which in a few left the potential's cell as it was.", "In our tests the cohesive energies of 22 transition metals missed by 0.4 eV per atom on average, and a compound carries its elements' errors in proportion.", "The states at the Fermi level are averaged over about 0.1 eV.", "A label such as La1 counts that element's sites, in the structure's order.", "The formation energy is relative to double hcp La, fcc Au and α-Ga.", "Our list of phases has no other structure of this formula, so none was compared."], "structure": {"cell": {"a": 8.478, "b": 8.876, "c": 15.341}, "sites": [["La", "8f", 0.25, 0.25, 0.25], ["La", "8g", 0.2375, 0, 0], ["Au", "8i", 0, 0, 0.168], ["Ga", "8i", 0, 0, 0.3378], ["Ga", "16m", 0, 0.2424, 0.4185]], "relaxed_in": "r²SCAN", "before_relaxation": {"source": "a calculated one from the Alexandria database", "space_group": "Fmmm", "cell": {"a": 8.256, "b": 9.008, "c": 15.586}, "sites": [["La", "8f", 0.25, 0.25, 0.25], ["La", "8g", 0.2373, 0, 0], ["Au", "8i", 0, 0, 0.1686], ["Ga", "8i", 0, 0, 0.3381], ["Ga", "16m", 0, 0.2435, 0.4181]]}}, "values": {"formation_energy_eV_per_atom": -0.825, "energy_above_hull_meV_per_atom": 37, "cohesive_energy_eV_per_atom": 4.13, "band_gap_eV": 0.0, "states_at_fermi_level_per_eV_per_atom": 0.66, "unenhanced_sommerfeld_coefficient_mJ_per_K2_per_mol_of_atoms": 1.55, "density_g_per_cm3": 7.87, "volume_Å3_per_atom": 24.05, "magnetic_order": "none", "formation_energy_with_spin_orbit_eV_per_atom": -0.838, "band_gap_with_spin_orbit_eV": 0.0, "states_at_fermi_level_with_spin_orbit_per_eV_per_atom": 0.66, "dimensions_of_bonding": 3, "is_polar": false, "nearest_neighbours_Å": {"Ga–Ga": 2.48, "Au–Ga": 2.6, "La–Au": 3.27}, "neighbours": {"La1": "4 Au at 3.32 Å and 8 Ga (4 at 3.34 and 4 at 3.35 Å)", "La2": "2 Au at 3.27 Å, 10 Ga (4 at 3.29 and 6 at 3.34 Å) and 1 La at 4.03 Å", "Au": "3 Ga (1 at 2.60 and 2 at 2.64 Å) and 6 La (2 at 3.27 and 4 at 3.32 Å)", "Ga1": "2 Ga at 2.48 Å, 1 Au at 2.60 Å and 6 La (2 at 3.34 and 4 at 3.35 Å)", "Ga2": "2 Ga at 2.48 and 2.50 Å, 1 Au at 2.64 Å and 6 La (2 at 3.29 and 4 at 3.34 Å)"}, "lowest_mixture_of_other_formulas": [{"formula": "LaGa2", "space_group": "P6/mmm", "share_of_atoms": 0.5, "formation_energy_eV_per_atom": -0.819, "structure_is_from": "the Materials Project"}, {"formula": "LaAuGa", "space_group": "Imm2", "share_of_atoms": 0.5, "formation_energy_eV_per_atom": -0.905, "structure_is_from": "Alexandria"}], "energy_above_that_mixture_meV_per_atom": 37}, "notes_on_the_results": {"notes": ["No lower state came from starting with parallel or opposed spins."]}, "run_times": {"relaxation_and_ground_state": ["The learned potential PET-MAD, first guess at the structure, which DFT may not use (12 atoms): 11 s on 4 vCPUs (Intel Xeon).", "Our DFT code, r²SCAN single point, 7 runs (12 atoms): from 20 s (32 k-points, spin-polarised) to 52 s (128 k-points, spin-polarised, light settings) on 4 vCPUs, summing to 4.4 min.", "Our DFT code, r²SCAN single point, 5 runs: from 9 s (12 atoms, 360 k-points) to 41 s (24 atoms, 72 k-points, spin-polarised, light settings) on 16 vCPUs, summing to 2.0 min.", "Our DFT code, r²SCAN relaxation (12 atoms, 147 k-points, 6 steps): 15 s on 16 vCPUs (Intel Xeon).", "Our DFT code, r²SCAN single point with band energies (12 atoms, 189 k-points, bands at 160 k-points): 28 s on 16 vCPUs (Intel Xeon).", "Our DFT code, r²SCAN single point with density of states (12 atoms, 75 k-points, 600-point k-mesh for the density of states): 15 s on 16 vCPUs (Intel Xeon).", "Our DFT code, r²SCAN+SOC single point with density of states (12 atoms, 75 k-points, 600-point k-mesh for the density of states): 47 s on 16 vCPUs (Intel Xeon).", "Together these used 78 vCPU-minutes."]}}